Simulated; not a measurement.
{"step": "CH2CH* → CH2* + CH*", "face": "PtSi(011)", "about": "Part of a network of reactions for the thermal atomic layer deposition of PtSi on itself. The slab was cut from the crystal at rev-vdW-DF2's lattice (a = 5.657, b = 3.626, c = 5.967 Å), and is 8.2 Å thick, with its lowest 50% of atoms held and Si outermost. In rev-vdW-DF2 it had the lowest surface energy of 37 endings of 9 low-index faces that aren't polar, each in its smallest cell, at chemical potentials midway between those of the film's equilibria with its two neighbouring solids. In rev-vdW-DF2's tests of this slab with Cl, CO and an adatom, a finer k-mesh than the energies' moved an energy of adsorption by up to 0.02 eV (1.4%), and more held layers by 0.11 eV (9.7%), where the percentages are of those energies' mean size.", "method": "Plane-wave PAW DFT in our DFT code. rev-vdW-DF2 made the structures and vibrations, from starts that learned potentials proposed, and r²SCAN+rVV10, optB88-vdW and RPBE are single points on those structures. optB88-vdW is close kin to rev-vdW-DF2, so their agreement shows little, and RPBE has no dispersion, so it binds large fragments too weakly. A star marks what is adsorbed. Each fragment is alone in its cell on a clean face, where a film that grows is crowded and rough. Energies are electronic, with no zero-point energy unless they say so. The slab is Pt48Si48, with its lowest 48 atoms held, in a cell of 1.58 nm² by 25 Å, with a dipole correction. Its k-mesh is 2×2 shifted for structures and 2×2 shifted for energies, which are extrapolated from a Gaussian smearing of 0.2 eV. Each energy had a search for lower electronic states. rev-vdW-DF2's also tested for a magnet, and the other methods have spin only where it found one. Wavenumbers are with the slab held still, so by the reduced mass the stretch of a bond to one of its atoms is too low, by up to about half where that atom is much the lighter. Reactants and products are each at their lowest found, and apart, from runs that aren't among those timed here. Atoms count as bonded within 1.22 times the sum of their covalent radii plus 0.1 Å, and hollows of different stacking aren't told apart.", "search": "The learned potential PET-MAD began 18 scans and 40 guesses with the bonds half made, and refined the lowest, which it also tried at 24 other places. Another learned potential climbed from 32 copies of the lowest tops. DFT tried 2 of the lowest paths, and a lower one may exist. Moves between sites and conformers are taken to be faster than the step. One calculator jumped between all these structures, which is the likely cause of any warning on its trajectory's energy.", "known_errors": ["Against 15 barriers of small molecules on Ru, Rh, Ir and NiAl, derived from measurements (three are those of functionals that match molecular beams, one of them RPBE), the mean absolute error was 0.41 eV (46% of the mean size) in rev-vdW-DF2, 0.50 (55%) in r²SCAN+rVV10, 0.35 (39%) in optB88-vdW and 0.16 (18%) in RPBE. On average rev-vdW-DF2 put the 7 from the gas 0.56 eV (77%) too low, the 5 splittings on the surface 0.29 eV (31%) too low and the 3 recombinations 0.28 eV (22%) too high. In rev-vdW-DF2, 29 differences between them of over 0.2 eV (0.87 on average) were 58% off, and 86% had the right sign. So rev-vdW-DF2 missed our pass mark (0.2 eV and 25%, with differences under 50% off and 85% right in sign). RPBE met it. Trends between faces are barely tested. No measured case had a halogen, a precursor or a large ligand, or was on Mo or a silicide.", "A random 162 steps were searched again on PET-MAD alone, about three times as hard and from another seed. In rev-vdW-DF2 its top was over 0.1 eV lower (about 14% of a typical barrier) in 24, and that much higher in 11. Only 10 of the lower ones were converged saddles that lead to the products, and those were at most 0.5 eV lower.", "As a test of the program alone, VASP made r²SCAN+rVV10 single points on the same structures for 1099 steps of smaller fragments without spin. Its barriers differed from our DFT code's by a mean 0.004 eV (0.6% of their mean size), and by at most 0.03."], "outcome": "The top is a saddle that was converged on DFT's forces, with a negative curvature along its mode. DFT relaxations from its two sides gave the structures before and after it. Those could stop at 0.05 eV/Å, so either may be a shelf and no true minimum.", "top_above_the_reactants_eV": {"rev-vdW-DF2": 2.11, "r²SCAN+rVV10": 2.21, "optB88-vdW": 2.19, "RPBE": 2.38, "range": "0.27 eV, 12% of their mean size (0.10 eV without RPBE)"}, "reaction_energy_eV": {"rev-vdW-DF2": 1.36, "r²SCAN+rVV10": 1.3, "optB88-vdW": 1.41, "RPBE": 1.6, "range": "0.30 eV, 21% of their mean size (0.11 eV without RPBE)", "signs": "agree"}, "rates": {"about": "By transition-state theory, at kT/h over the highest in free energy of the top and the two sides, with no tunnelling, diffusion or count of equivalent paths. Where two fragments meet, a constant is per site, and is to be multiplied by both coverages. The adsorbate's atoms vibrate harmonically on a rigid slab, with imaginary modes and those under 50 cm⁻¹ raised to that, which understates the entropy of what is loosely bound.", "°C": [200, 300, 400], "forward": {"rev-vdW-DF2_zero_point_change_to_the_top_eV": -0.08, "rev-vdW-DF2_prefactor_over_the_top_at_300_°C_per_s": "4.2e+11", "log10_rate_constant_per_s": {"rev-vdW-DF2": [-10.0, -6.2, -3.6], "r²SCAN+rVV10": [-11.2, -7.2, -4.4], "optB88-vdW": [-10.9, -6.9, -4.1], "RPBE": [-13.0, -8.7, -5.6], "range": [3.0, 2.5, 2.0], "range_without_RPBE": [1.2, 1.0, 0.8]}}, "backward": {"rev-vdW-DF2_zero_point_change_to_the_top_eV": -0.02, "rev-vdW-DF2_prefactor_over_the_top_at_300_°C_per_s": "6.1e+12", "log10_rate_constant_per_s": {"rev-vdW-DF2": [5.1, 6.4, 7.4], "r²SCAN+rVV10": [3.2, 4.9, 6.1], "optB88-vdW": [4.8, 6.2, 7.2], "RPBE": [4.6, 6.1, 7.1], "range": [1.9, 1.5, 1.3], "range_without_RPBE": [1.9, 1.5, 1.3]}}}, "in_rev-vdW-DF2": {"apart": {"CH2CH*": "C to 1 Si", "CH2*": "C to 1 Pt and 1 Si", "CH*": "C to 1 Pt and 2 Si"}, "along_the_path": {"before": {"eV_against_the_top_on_the_structures_mesh": -1.94, "parting_C1–C3_Å": 1.53, "bonded": "C to 1 Pt and 1 Si; C to 1 Si"}, "top": {"eV_against_the_top_on_the_structures_mesh": 0.0, "parting_C1–C3_Å": 2.14, "bonded": "C to 2 Pt and 1 Si; C to 1 Pt and 1 Si"}, "after": {"eV_against_the_top_on_the_structures_mesh": -0.57, "parting_C1–C3_Å": 2.9, "bonded": "C to 2 Pt and 1 Si; C to 1 Pt and 1 Si"}}, "at_the_top": {"bonds_to_the_slab_Å": {"C1–Si(s)": [1.83], "C1–Pt(s)": [2.11, 2.5], "C3–Si(s)": [1.89], "C3–Pt(s)": [2.38]}, "own_bonds_Å": {"C1–H2": 1.09, "C3–H4": 1.09, "C3–H5": 1.1}, "bader_charge_e": -1.46, "bader_charges_e": {"C1": -0.95, "H2": 0.1, "C3": -0.76, "H4": 0.07, "H5": 0.07}, "work_function_eV": {"clean": 5.07, "with_it": 4.73}, "d_band_centre_of_the_bonded_atoms_when_clean_eV": -3.4, "largest_move_of_a_slab_atom_Å": 0.37, "wavenumbers_cm-1": "417i 222 249 470 509 613 646 755 845 856 912 1310 2998 3090 3094", "structure_Å": "C1 0.00 0.00 0.75; H2 -0.76 0.00 1.54; C3 0.98 1.84 1.23; H4 0.24 2.55 1.61; H5 1.42 1.20 2.01; Pt(s) -1.21 -1.22 -1.06; Pt(s) 0.21 1.24 -0.94; Si(s) 1.34 -1.10 0.18; Si(s) 2.26 2.37 -0.06"}}, "notes_on_the_results": {"doubts": ["CH* moves an atom of the slab by 0.8 Å, so it doesn't simply lie on the face as that was cut."]}, "run_times": ["a search for a fragment's poses with the learned potential PET-MAD (101 atoms): 261 s on 16 vCPUs (AMD EPYC).", "a search for a step's saddles with the learned potential PET-MAD (101 atoms): 1,704 s on 16 vCPUs (Intel Xeon).", "rev-vdW-DF2 search for a saddle and its ends in our DFT code, with the learned potential PET-MAD choosing the steps (101 atoms): 828 s on 16 vCPUs (AMD EPYC).", "rev-vdW-DF2 relaxation of a slab in our DFT code (96 atoms): 43 s on 16 vCPUs (AMD EPYC).", "rev-vdW-DF2 single point on a slab in our DFT code, with a search for lower electronic states, 3 runs (96 to 101 atoms): 25 to 339 s each on 16 vCPUs (AMD EPYC, Intel Xeon).", "r²SCAN+rVV10 single point on a slab in our DFT code, with a search for lower electronic states, 2 runs (96 to 101 atoms): 137 to 152 s each on 16 vCPUs (AMD EPYC).", "optB88-vdW single point on a slab in our DFT code, with a search for lower electronic states, 2 runs (96 to 101 atoms): 42 to 57 s each on 16 vCPUs (AMD EPYC).", "RPBE single point on a slab in our DFT code, with a search for lower electronic states, 2 runs (96 to 101 atoms): 25 to 27 s each on 16 vCPUs (AMD EPYC).", "searches for saddles and their ends with a learned potential, and not DFT (101 atoms): 26 s on one shared H100.", "rev-vdW-DF2 force constants of an adsorbate by finite differences in our DFT code (101 atoms): 896 s on 16 vCPUs (Intel Xeon)."]}